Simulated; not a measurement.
{"material": "Ruddlesden–Popper Sr₅Ti₄O₁₃, as a (001) film at +1% biaxial strain", "wanted": "its permittivity, soft modes and gap, as a capacitor's dielectric", "series": ["Ruddlesden–Popper Srₙ₊₁TiₙO₃ₙ₊₁, as a (001) film at +1% biaxial strain: n changes", "Ruddlesden–Popper Sr₅Ti₄O₁₃, as a (001) film under biaxial strain: the strain changes"], "method": "Plane-wave PAW DFT in VASP 6.6.1 (a patched build, r10), at 0 K and without spin, in a neutral periodic cell, Sr₁₀Ti₈O₂₆. It has a cutoff of 600 eV, mostly the GW potentials, a correction for Pulay stress, and 16 k-points, moved a quarter of a step off Γ. The learned potential PET-MAD searched for distortions from 33 shaken starts, and PBEsol relaxed its lowest 3 minima and went on from the lowest. Each functional relaxed the atoms and the lattice itself, and went on downhill wherever a vibration at Γ was unstable, alone or with a strain, whose stiffness was taken from the learned potential. So only distortions with this cell's period were tried. The film is a bulk cell with no surfaces, which can stretch and shear out of its plane. Its strain is counted from the stress-free cell's lattice in the same functional, made tetragonal at its own volume, and is positive in tension. Force constants are by central differences: along all 129 directions in PBEsol, and along the soft and polar ones (26 in r²SCAN+rVV10 and 29 in the LDA) in the others, with PBEsol's between the rest. Optical permittivities and Born charges are by perturbation theory, which VASP doesn't have for meta-GGAs. So each permittivity that is labelled r²SCAN+rVV10 has that functional's structure and forces, but PBEsol's optical part and Born charges on that structure. For fields of 1 MV/cm, the atoms are relaxed at fixed strain under the field's forces on their zero-field Born charges, with the symmetry that the field leaves. Gaps are on a finer mesh through Γ. A hybrid's is for the r²SCAN+rVV10 structure, as PBEsol's gap there plus the hybrid's change from it on a coarse mesh. The dielectric-dependent hybrid is PBE0 with its share of exact exchange set to 1 over PBEsol's mean optical permittivity there.", "definitions": "Permittivities are relative and at fixed strain, for one domain with classical ions at 0 K, and have no part from moving walls, hopping defects or carriers. a, b and c are the conventional axes of the ideal Ruddlesden–Popper structure, as this cell deforms them. Where it shears them, values along a, b and c are along the three perpendicular directions that lie nearest to them. A mean is a third of the trace. A numerical range is for every force constant being 0.1 eV/Å² stiffer or softer, and a permittivity is given as over a value where a direction that carries a dipole is too flat to resolve. The permittivity between two fields is the change in electric displacement over the change in field, each applied to the relaxed cell. An axis's soft mode is the lowest transverse vibration that gives at least a tenth of the ions' permittivity along it, or else the one that gives most. Where several give about a tenth, a slight change in the forces can change which that is. Even with no strain, a film's plane can split equal vibrations, and so their share. A negative frequency is an imaginary one. A polar distortion is one that allows a polarisation which the ions on their ideal sites wouldn't, and may be only a dopant's off-centring. Shifts are from the nearest ideal sites, less the anions' mean shift. Their polarisation has no part from the electrons, and includes that of the atoms that move around a dopant or vacancy, which isn't ferroelectricity. Space groups hold within 0.012 Å, and coordinations are Hoppe's effective ones. A cell's framework is the bonds of the cations on Ti's sites, up to 1.3 times each one's mean length. The cell counts as its phase while it keeps most of the ideal framework's bonds, gains few others, and keeps roughly its shape, so it may be tilted, distorted, or rebuilt around a dopant.", "known_errors": ["Against measurements, where the first method is judged by marks that were set beforehand. In these checks alone, a cell with any polar distortion counts as having a 1/ε of 0, since none of the measured crystals is ferroelectric.", "1/ε of titanates and KTaO₃ at room temperature, in r²SCAN+rVV10, PBEsol and the LDA: 5 values are off by a mean 46%, 61% and 32%, or with signs −43%, −61% and −12% (mark 20%). That misses. Scored again afterwards, with each polar cell's own permittivity: 5 values are off by a mean 36%, 42% and 32%, or with signs −33%, −41% and −12%.", "1/ε of rutile, titanates and BaZrO₃ under 50 K, in r²SCAN+rVV10, PBEsol and the LDA: 6 values are off by a mean 32%, 49% and 31%, or with signs −27%, −49% and −2.7% (mark 20%). That misses.", "1/ε between undoped oxides or their axes, in r²SCAN+rVV10, PBEsol and the LDA: 20 changes are off by 23%, 24% and 26% of their mean size (mark 50%); the sign is right in 20, 20 and 20 of 20 (mark 80%). That passes. Scored again afterwards, with each polar cell's own permittivity: 20 changes are off by 24%, 26% and 26% of their mean size; the sign is right in 20, 19 and 20 of 20.", "Whether a crystal, alloy or strained film is ferroelectric when cold, in r²SCAN+rVV10, PBEsol and the LDA: it's right in 17, 15 and 17 of 19 (mark 80%). That passes.", "Anatase's soft mode under strain, with no measurement on strained rutile, in r²SCAN+rVV10, PBEsol and the LDA: 3 changes are off by 113%, 121% and 62% of their mean size (mark 50%); the sign is right in 3, 3 and 3 of 3 (mark 100%). That misses.", "SrTiO₃'s permittivity between ±1 MV/cm at room temperature, from a fit that is probably extrapolated, and which of two directions in rutile a field lowers more, in r²SCAN+rVV10, PBEsol and the LDA: 1 value is off by 39%, 54% and 17%, or with signs 39%, 54% and 17% (mark 30%); the sign is right in 1, 1 and 1 of 1 (mark 100%). That misses.", "Undoped oxides' soft modes at room temperature, in r²SCAN+rVV10, PBEsol and the LDA: 11 values are off by a mean 17%, 27% and 15%, or with signs −14%, −27% and −9% (mark 15%). That misses.", "Lattice constants from rutile to RuO₂, IrO₂ and SnO₂, in r²SCAN+rVV10, PBEsol and the LDA: 6 changes are off by 10%, 17% and 16% of their mean size (mark 20%); the sign is right in 6, 6 and 6 of 6 (mark 100%). That passes.", "Undoped oxides' lattice constants at room temperature, in r²SCAN+rVV10, PBEsol and the LDA: 12 values are off by a mean 0.2%, 0.3% and 1.2%, or with signs −0.2%, −0.3% and −1.2% (mark 0.5%). That passes.", "Undoped oxides' optical permittivity, which for the first method is PBEsol's on its structure, in r²SCAN+rVV10, PBEsol and the LDA: 7 values are off by a mean 15%, 16% and 15%, or with signs 15%, 16% and 15% (mark 10%). That misses.", "Undoped oxides' gaps, mostly optical ones, in HSE06, the dielectric-dependent hybrid, r²SCAN+rVV10, PBEsol and the LDA: 18 values are off by a mean 8%, 6%, 29%, 42% and 40%, or with signs −2.6%, 3.0%, −29%, −42% and −40% (mark 10%); 11 changes are off by 38%, 20%, 38%, 48% and 43% of their mean size (mark 50%); the sign is right in 10, 11, 10, 9 and 10 of 11 (mark 80%). That passes.", "A ferroelectric cell's permittivity is that of one frozen domain. So a dopant or strain that makes it more polar can lower it here, and yet raise it at room temperature, by bringing the Curie point nearer. No such permittivity has a check against measurements.", "A finer k-mesh moved a soft mode's force constant by up to 0.1 eV/Å² in rutile, anatase and SrTiO₃, which is about 3% of a permittivity of 100, and 30% of one of 1,000. Equivalent axes can differ by as much. Four cases were repeated whole on finer meshes, which moved their gaps by under 1%.", "In the first 63 repeats in Quantum ESPRESSO, with other potentials, PBEsol's 1/ε differed by a median 3%. Soft crystals differed more: KTaO₃'s permittivity was about 330 here and 2,500 there, and BaO's 109 and 75.", "The learned potential slightly favours polar forms. Of the first 135 cells that were searched again from another seed, two ended lower, by 1 and 4 meV per formula unit. "], "doubts": ["Some of these results are doubtful; see the notes after them."], "static_permittivity_normal_to_the_film": {"r²SCAN+rVV10": 41.1, "PBEsol": 44.6, "LDA": 40.2}, "static_permittivity_along_a_b_c": {"r²SCAN+rVV10": [233, 233, 41.1], "PBEsol": [174, 174, 44.6], "LDA": [368, 368, 40.2]}, "mean_static_permittivity": {"r²SCAN+rVV10": 169, "PBEsol": 131, "LDA": 259}, "principal_static_permittivities": {"r²SCAN+rVV10": [41.1, 169, 298], "PBEsol": [44.6, 136, 212], "LDA": [40.2, 345, 392]}, "optical_permittivity_along_a_b_c": {"PBEsol on the r²SCAN+rVV10 structure": [5.73, 5.73, 5.66], "PBEsol": [5.69, 5.69, 5.63], "LDA": [5.83, 5.83, 5.69]}, "normal to the film": {"static_permittivity's_numerical_range": {"r²SCAN+rVV10": [40.5, 41.8], "PBEsol": [42.6, 45.8], "LDA": [39.2, 41.1]}, "permittivity_between_fields_of_±1_MV_per_cm": {"r²SCAN+rVV10": 41.0, "PBEsol": 44.0, "LDA": 40.0}, "polarisation_gained_in_each_field_uC_per_cm2": {"r²SCAN+rVV10": [3.54, 3.54], "PBEsol": [3.8, 3.8], "LDA": [3.46, 3.46]}, "energy_stored_in_each_field_J_per_cm3": {"r²SCAN+rVV10": [1.76, 1.76], "PBEsol": [1.89, 1.89], "LDA": [1.72, 1.72]}}, "soft_mode_along_a_b_c_per_cm": {"r²SCAN+rVV10": [81, 81, 172], "PBEsol": [42, 42, 165], "LDA": [28, 28, 173]}, "its_share_of_the_ions'_permittivity": {"r²SCAN+rVV10": [0.6, 0.6, 0.2], "PBEsol": [0.14, 0.14, 0.23], "LDA": [0.18, 0.18, 0.19]}, "the_cell's_lowest_and_highest_optical_vibration_per_cm": {"PBEsol": [20, 811]}, "gap_eV": {"r²SCAN+rVV10": 2.25, "PBEsol": 1.94, "LDA": 1.85, "HSE06": 3.38, "dielectric-dependent hybrid": 3.42}, "dielectric-dependent_hybrid's_share_of_exact_exchange": 0.175, "space_group": {"r²SCAN+rVV10": "Cmc2_1, with a polar distortion", "PBEsol": "Cmc2_1, with a polar distortion", "LDA": "Cmc2_1, with a polar distortion"}, "a_b_c_A": {"r²SCAN+rVV10": [3.932, 3.932, 35.651], "PBEsol": [3.925, 3.925, 35.536], "LDA": [3.886, 3.886, 35.214]}, "angles_deg": {"r²SCAN+rVV10": [90.0, 90.0, 90.0], "PBEsol": [90.0, 90.0, 90.0], "LDA": [90.0, 90.0, 90.0]}, "volume_per_formula_unit_A3": {"r²SCAN+rVV10": 275.55, "PBEsol": 273.67, "LDA": 265.93}, "mean_polar_shift_of_Ti_along_a_b_c_A": {"r²SCAN+rVV10": [-0.05, 0.05, 0.0], "PBEsol": [-0.06, 0.06, 0.0], "LDA": [-0.029, 0.029, 0.0]}, "polarisation_of_the_ions'_shifts_by_formal_charges_uC_per_cm2": {"r²SCAN+rVV10": 9.5, "PBEsol": 11.9, "LDA": 5.9}, "mean_angle_at_the_anions_that_join_octahedra_deg": {"r²SCAN+rVV10": 176.3, "PBEsol": 173.2, "LDA": 173.3}, "as_a_film": {"normal_along_a_b_c": [0.0, 0.0, 1.0], "mean_stress_in_the_plane_GPa": {"r²SCAN+rVV10": 2.8, "PBEsol": 2.1, "LDA": 2.7}, "energy_over_the_stress-free_cell_meV_per_formula_unit": {"r²SCAN+rVV10": 50.4, "PBEsol": 39.3, "LDA": 46.9}}, "what_explains_them_in_r²SCAN+rVV10": {"by_element": {"Sr": {"mean_bond_A": 2.722, "shortest_bond_A": 2.467, "coordination": 10.6, "largest_shift_A": 0.07, "mean_PBEsol_born_charge_along_a_b_c_e": [2.49, 2.49, 2.65]}, "Ti": {"mean_bond_A": 1.954, "shortest_bond_A": 1.902, "coordination": 5.9, "largest_shift_A": 0.09, "mean_PBEsol_born_charge_along_a_b_c_e": [6.85, 6.85, 6.47]}, "O": {"largest_shift_A": 0.06, "mean_PBEsol_born_charge_along_a_b_c_e": [-3.07, -3.07, -3.01]}}, "framework's_bonds": {"ideal": 48, "lost": 0, "new": 0}, "valence_edge": {"over_the_mean_potential_at_the_oxygen_cores_eV": 122.16, "elements'_shares": {"O": 0.99}}, "conduction_edge": {"over_the_mean_potential_at_the_oxygen_cores_eV": 124.41, "elements'_shares": {"Ti": 0.94}}}, "changes": {"from": "Ruddlesden–Popper Sr₅Ti₄O₁₃, as a (001) film at 0% biaxial strain", "1000 over the static permittivity normal to the film": {"r²SCAN+rVV10": 3.7, "PBEsol": 2.9, "LDA": 2.3, "methods_agree_on_the_sign": "yes"}, "1000 over the mean static permittivity": {"r²SCAN+rVV10": 3.4, "PBEsol": 6.8, "LDA": -0.9, "methods_agree_on_the_sign": "no"}, "the permittivity between fields of ±1 MV/cm normal to the film": {"r²SCAN+rVV10": -7.2, "PBEsol": -6.9, "LDA": -4.1, "methods_agree_on_the_sign": "yes"}, "the gap, in eV": {"r²SCAN+rVV10": 0.0, "PBEsol": 0.1, "LDA": 0.01, "HSE06": 0.0, "dielectric-dependent hybrid": 0.03, "methods_agree_on_the_sign": "too close to tell"}}, "r²SCAN+rVV10_structure": {"cell_A": [[3.932, 3.932, 0.0], [3.932, -3.932, 0.0], [-1.966, -1.966, -17.826]], "fractional_positions": {"Sr": "0.2129 0.4977 0.4250; 0.1077 0.4939 0.2157; 0.0001 0.4922 0.0000; 0.7122 0.9977 0.4250; 0.2871 0.9977 0.5750; 0.6079 0.9939 0.2157; 0.3923 0.9939 0.7843; 0.4999 0.9922 0.0000; 0.7878 0.4977 0.5750; 0.8921 0.4939 0.7843", "Ti": "0.3360 0.4944 0.6718; 0.4455 0.4892 0.8910; 0.1640 0.9944 0.3282; 0.8358 0.9944 0.6718; 0.0545 0.9892 0.1090; 0.9455 0.9892 0.8910; 0.6642 0.4944 0.3282; 0.5545 0.4892 0.1090", "O": "0.0879 0.2528 0.6742; 0.0863 0.7528 0.6742; 0.1960 0.2551 0.8908; 0.1948 0.7551 0.8908; 0.2804 0.5039 0.5634; 0.3930 0.5057 0.7825; 0.4137 0.2528 0.3258; 0.5861 0.2528 0.6736; 0.3052 0.2551 0.1092; 0.6951 0.2550 0.8917; 0.2196 0.0039 0.4366; 0.7830 0.0039 0.5634; 0.1070 0.0057 0.2175; 0.8895 0.0057 0.7825; 0.0021 0.0067 0.0000; 0.4121 0.7528 0.3258; 0.5875 0.7528 0.6736; 0.3040 0.7551 0.1092; 0.6965 0.7550 0.8917; 0.9139 0.7528 0.3264; 0.9125 0.2528 0.3264; 0.8049 0.7550 0.1083; 0.8035 0.2550 0.1083; 0.7170 0.5039 0.4366; 0.6105 0.5057 0.2175; 0.4979 0.5067 0.0000"}}, "notes_on_the_results": {"doubts": ["The functionals differ more than twofold on the polarisation of its ions' shifts, so their static permittivities are for different states.", "In r²SCAN+rVV10, PBEsol and the LDA the cell is polar, so its permittivity may be a frozen ferroelectric's, and far from that at room temperature.", "In r²SCAN+rVV10, PBEsol and the LDA a vibration is so flat that the space group, and the directions of any tilts or polarisation, aren't settled."]}, "run_times": ["a search with the learned potential PET-MAD, 2 runs (44 atoms): 276 to 416 s each on 16 vCPUs (AMD EPYC).", "PBEsol relaxation in VASP, 9 runs (44 atoms): 445 to 1,496 s each on 32 vCPUs (AMD EPYC, Intel Xeon).", "PBEsol forces on displaced atoms in VASP, 24 runs (44 atoms): 1,064 to 4,051 s each on 32 vCPUs (AMD EPYC, Intel Xeon).", "r²SCAN+rVV10 relaxation in VASP, 6 runs (44 atoms): 2,079 to 5,275 s each on 32 vCPUs (AMD EPYC, Intel Xeon).", "PBEsol permittivity and Born charges by perturbation theory in VASP, 3 runs (44 atoms): 4,223 to 7,466 s each on 32 vCPUs (AMD EPYC, Intel Xeon).", "r²SCAN+rVV10 forces on displaced atoms in VASP, 24 runs (44 atoms): 844 to 2,172 s each on 32 vCPUs (AMD EPYC, Intel Xeon).", "r²SCAN+rVV10 relaxation under constant forces in VASP (44 atoms): 2,933 s on 32 vCPUs (AMD EPYC).", "r²SCAN+rVV10 levels on a fine mesh in VASP (44 atoms): 642 s on 32 vCPUs (Intel Xeon).", "PBEsol relaxation under constant forces in VASP, 2 runs (44 atoms): 1,059 to 1,576 s each on 32 vCPUs (AMD EPYC).", "PBEsol levels on a fine mesh in VASP, 3 runs (44 atoms): 337 to 665 s each on 32 vCPUs (AMD EPYC, Intel Xeon).", "LDA relaxation in VASP, 3 runs (44 atoms): 669 to 1,250 s each on 32 vCPUs (AMD EPYC, Intel Xeon).", "LDA forces on displaced atoms in VASP, 8 runs (44 atoms): 953 to 2,112 s each on 32 vCPUs (AMD EPYC, Intel Xeon).", "LDA permittivity and Born charges by perturbation theory in VASP (44 atoms): 3,991 s on 32 vCPUs (AMD EPYC).", "LDA relaxation under constant forces in VASP, 3 runs (44 atoms): 473 to 1,252 s each on 32 vCPUs (AMD EPYC).", "LDA levels on a fine mesh in VASP (44 atoms): 454 s on 32 vCPUs (AMD EPYC).", "HSE06 single point in VASP, 2 runs (44 atoms): 2,619 to 2,743 s each on 32 vCPUs (AMD EPYC, Intel Xeon).", "dielectric-dependent hybrid single point in VASP (44 atoms): 3,167 s on 32 vCPUs (AMD EPYC)."]}